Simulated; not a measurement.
{"formula": "C12H11F3N6", "space_group": "P-1", "property": "electric field gradients and quadrupole couplings", "method": {"name": "r²SCAN+rVV10", "program": "dft", "known_error": "In our tests on 74 crystals, 83 quadrupole couplings of various elements lay typically 10% from the measured ones, and within 25% four times in five, though small ones can be far off."}, "notes": ["The gradients are for atoms at rest. Vzz is the tensor's principal value of largest size. A coupling is the size of eQVzz/h, for the isotope's tabulated quadrupole moment Q (Stone, IAEA, INDC(NDS)-0833, 2021). A site's number counts its element's sites in the structure's order.", "Our tests had no ²H, and no ¹⁴N in a molecule. Where water or a CH₃, NH₃ or NH₄ group turns, a measured coupling is an average, and can be far smaller.", "The remaining notes are on the crystal's structure and ground state.", "In a crystal of molecules, the gap in r²SCAN+rVV10 was typically 35 to 45% narrower than by G₀W₀ in our tests."], "values": {"sites": {"C1": {"Vzz_1e21_V_per_m2": 0.81, "asymmetry": 0.22}, "C2": {"Vzz_1e21_V_per_m2": 0.79, "asymmetry": 0.18}, "C3": {"Vzz_1e21_V_per_m2": 4.04, "asymmetry": 0.14}, "C4": {"Vzz_1e21_V_per_m2": 1.02, "asymmetry": 0.23}, "C5": {"Vzz_1e21_V_per_m2": -3.49, "asymmetry": 0.05}, "C6": {"Vzz_1e21_V_per_m2": -3.45, "asymmetry": 0.01}, "C7": {"Vzz_1e21_V_per_m2": -0.32, "asymmetry": 0.2}, "C8": {"Vzz_1e21_V_per_m2": -2.0, "asymmetry": 0.28}, "C9": {"Vzz_1e21_V_per_m2": -2.9, "asymmetry": 0.3}, "C10": {"Vzz_1e21_V_per_m2": -3.97, "asymmetry": 0.03}, "C11": {"Vzz_1e21_V_per_m2": 4.29, "asymmetry": 0.08}, "C12": {"Vzz_1e21_V_per_m2": -2.7, "asymmetry": 0.4}, "H1": {"Vzz_1e21_V_per_m2": 2.7, "asymmetry": 0.07, "isotope": "2H", "quadrupole_coupling_size_MHz": 0.186, "highest_NQR_line_MHz": 0.143}, "H2": {"Vzz_1e21_V_per_m2": 2.82, "asymmetry": 0.04, "isotope": "2H", "quadrupole_coupling_size_MHz": 0.195, "highest_NQR_line_MHz": 0.148}, "H3": {"Vzz_1e21_V_per_m2": 2.72, "asymmetry": 0.08, "isotope": "2H", "quadrupole_coupling_size_MHz": 0.188, "highest_NQR_line_MHz": 0.145}, "H4": {"Vzz_1e21_V_per_m2": 2.81, "asymmetry": 0.04, "isotope": "2H", "quadrupole_coupling_size_MHz": 0.194, "highest_NQR_line_MHz": 0.148}, "H5": {"Vzz_1e21_V_per_m2": 2.78, "asymmetry": 0.03, "isotope": "2H", "quadrupole_coupling_size_MHz": 0.192, "highest_NQR_line_MHz": 0.146}, "H6": {"Vzz_1e21_V_per_m2": 2.65, "asymmetry": 0.11, "isotope": "2H", "quadrupole_coupling_size_MHz": 0.183, "highest_NQR_line_MHz": 0.143}, "H7": {"Vzz_1e21_V_per_m2": 2.61, "asymmetry": 0.11, "isotope": "2H", "quadrupole_coupling_size_MHz": 0.18, "highest_NQR_line_MHz": 0.14}, "H8": {"Vzz_1e21_V_per_m2": 2.76, "asymmetry": 0.08, "isotope": "2H", "quadrupole_coupling_size_MHz": 0.191, "highest_NQR_line_MHz": 0.147}, "H9": {"Vzz_1e21_V_per_m2": 2.72, "asymmetry": 0.09, "isotope": "2H", "quadrupole_coupling_size_MHz": 0.188, "highest_NQR_line_MHz": 0.145}, "H10": {"Vzz_1e21_V_per_m2": 2.87, "asymmetry": 0.09, "isotope": "2H", "quadrupole_coupling_size_MHz": 0.198, "highest_NQR_line_MHz": 0.153}, "H11": {"Vzz_1e21_V_per_m2": 2.76, "asymmetry": 0.08, "isotope": "2H", "quadrupole_coupling_size_MHz": 0.191, "highest_NQR_line_MHz": 0.147}, "N1": {"Vzz_1e21_V_per_m2": -7.73, "asymmetry": 0.15, "Vzz_axis": "at 48° to its shortest bond (to C)", "isotope": "14N", "quadrupole_coupling_size_MHz": 3.82, "highest_NQR_line_MHz": 3.01}, "N2": {"Vzz_1e21_V_per_m2": -8.05, "asymmetry": 0.08, "Vzz_axis": "at 48° to its shortest bond (to C)", "isotope": "14N", "quadrupole_coupling_size_MHz": 3.98, "highest_NQR_line_MHz": 3.07}, "N3": {"Vzz_1e21_V_per_m2": -7.9, "asymmetry": 0.3, "Vzz_axis": "towards a neighbouring C", "isotope": "14N", "quadrupole_coupling_size_MHz": 3.91, "highest_NQR_line_MHz": 3.22}, "N4": {"Vzz_1e21_V_per_m2": -8.13, "asymmetry": 0.28, "Vzz_axis": "towards a neighbouring C", "isotope": "14N", "quadrupole_coupling_size_MHz": 4.02, "highest_NQR_line_MHz": 3.3}, "N5": {"Vzz_1e21_V_per_m2": -3.85, "asymmetry": 0.08, "Vzz_axis": "at 89° to its shortest bond (to C)", "isotope": "14N", "quadrupole_coupling_size_MHz": 1.9, "highest_NQR_line_MHz": 1.47}, "N6": {"Vzz_1e21_V_per_m2": -3.99, "asymmetry": 0.08, "Vzz_axis": "at 90° to its shortest bond (to C)", "isotope": "14N", "quadrupole_coupling_size_MHz": 1.97, "highest_NQR_line_MHz": 1.52}, "F1": {"Vzz_1e21_V_per_m2": 27.3, "asymmetry": 0.06}, "F2": {"Vzz_1e21_V_per_m2": 27.5, "asymmetry": 0.06}, "F3": {"Vzz_1e21_V_per_m2": 27.2, "asymmetry": 0.07}}}, "structure": {"cell": {"a": 8.33, "b": 8.706, "c": 10.106, "alpha": 87, "beta": 78.03, "gamma": 67.63}, "sites": [["C", "2i", 0.0145, 0.2272, 0.1857], ["C", "2i", 0.0189, 0.2275, 0.3244], ["C", "2i", 0.072, 0.1475, 0.76], ["C", "2i", 0.1082, 0.3058, 0.7451], ["C", "2i", 0.1002, 0.662, 0.5703], ["C", "2i", 0.1089, 0.6607, 0.885], ["C", "2i", 0.2345, 0.0218, 0.2247], ["C", "2i", 0.3192, 0.9092, 0.8276], ["C", "2i", 0.3258, 0.9282, 0.6079], ["C", "2i", 0.3918, 0.8618, 0.2013], ["C", "2i", 0.413, 0.346, 0.1682], ["C", "2i", 0.4676, 0.7918, 0.628], ["H", "2i", 0.0071, 0.8589, 0.3115], ["H", "2i", 0.018, 0.5882, 0.2371], ["H", "2i", 0.0014, 0.1383, 0.8618], ["H", "2i", 0.18, 0.3135, 0.6433], ["H", "2i", 0.1842, 0.3137, 0.8184], ["H", "2i", 0.2775, 0.9394, 0.9348], ["H", "2i", 0.2788, 0.9807, 0.5174], ["H", "2i", 0.3273, 0.2963, 0.1325], ["H", "2i", 0.3352, 0.4472, 0.2415], ["H", "2i", 0.4298, 0.3016, 0.4409], ["H", "2i", 0.4851, 0.3902, 0.0827], ["N", "2i", 0.154, 0.0936, 0.1231], ["N", "2i", 0.1613, 0.0945, 0.3475], ["N", "2i", 0.1982, 0.5726, 0.4829], ["N", "2i", 0.2107, 0.5699, 0.9436], ["N", "2i", 0.2356, -0.0014, 0.7336], ["N", "2i", 0.461, 0.7826, 0.7652], ["F", "2i", 0.3479, 0.7346, 0.1727], ["F", "2i", 0.4677, 0.8205, 0.3093], ["F", "2i", 0.4834, 0.1313, 0.9054]], "relaxed_in": "r²SCAN+rVV10", "starting_structure": "a measured one from the Crystallography Open Database"}, "ground_state": {"method": "r²SCAN+rVV10", "program": "dft", "energy_above_hull_meV_per_atom": 324, "magnetic_order": "none"}, "notes_on_the_results": {"notes": ["By Löwdin's projections, N2's p orbital along the axis of Vzz holds 1.57 electrons, and the two across it 1.17 each on average; N3's p orbital along the axis of Vzz holds 1.49 electrons, and the two across it 1.11 each on average; N4's p orbital along the axis of Vzz holds 1.50 electrons, and the two across it 1.10 each on average. These counts move charge from anions to cations, so they compare only between sites with like neighbours, and to about 0.03 electron. In our tests such counts followed large changes of a gradient, but not always those of about 10%.", "The remaining notes are on the crystal's structure and ground state.", "Its volume ends 6% smaller than in the measured structure from which it began. The calculation leaves out thermal and zero-point expansion."]}, "run_times": {"this_property": ["r²SCAN+rVV10 single point with electric field gradients (64 atoms, 75 k-points): 33 s on 16 vCPUs (AMD EPYC).", "r²SCAN+rVV10 single point (64 atoms, 75 k-points): 45 s on 16 vCPUs (AMD EPYC).", "Together these used 21 vCPU-minutes."]}}